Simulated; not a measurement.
{"formula": "BaMnC", "space_group": "P4/nmm", "property": "relaxed structure and formation energy", "method": {"name": "r²SCAN+rVV10", "program": "dft", "known_error": "On layered crystals in our tests, it missed measured formation enthalpies by 0.08 eV per atom and volumes by 1.9% on average. Its competing phases and elements may have used any of our builds. Put on one zero, their energies agreed within 0.13 meV per atom in nine of ten, but about one magnetic run in fifty ended in another state."}, "notes": ["The hull is built from a list of measured and predicted phases of these elements, in the same method. Most of those were relaxed by a learned potential and then loosely by DFT, which in a few left the potential's cell as it was.", "In our tests the cohesive energies of 22 transition metals missed by 0.4 eV per atom on average, and a compound carries its elements' errors in proportion.", "The states at the Fermi level are averaged over about 0.1 eV.", "Our list of phases has no other structure of this formula, so none was compared.", "r²SCAN+rVV10 can give a metal moments that are too large, or that the real one lacks, and can choose the wrong order."], "structure": {"origin_choice": 2, "cell": {"a": 3.54, "c": 9.76}, "sites": [["Ba", "2c", 0.25, 0.25, 0.2893], ["Mn", "2a", 0.75, 0.25, 0], ["C", "2c", 0.25, 0.25, 0.9028]], "relaxed_in": "r²SCAN+rVV10", "before_relaxation": {"source": "a guess, made by putting other elements into a known structure and scaling its cell", "space_group": "P4/nmm", "origin_choice": 2, "cell": {"a": 3.812, "c": 8.966}, "sites": [["Ba", "2c", 0.25, 0.25, 0.299], ["Mn", "2a", 0.75, 0.25, 0], ["C", "2c", 0.25, 0.25, 0.8889]]}}, "values": {"formation_energy_eV_per_atom": -0.046, "energy_above_hull_meV_per_atom": 50, "cohesive_energy_eV_per_atom": 4.51, "band_gap_eV": 0.0, "states_at_fermi_level_per_eV_per_atom": 0.3, "unenhanced_sommerfeld_coefficient_mJ_per_K2_per_mol_of_atoms": 0.72, "density_g_per_cm3": 5.55, "volume_Å3_per_atom": 20.38, "magnetic_order": "antiferromagnetic", "kind_of_order_is_decided_in_this_method": true, "net_moment_μB_per_formula_unit": 0.0, "dimensions_of_bonding": 2, "is_polar": false, "nearest_neighbours_Å": {"Mn–C": 2.01, "Ba–C": 3.13}, "neighbours": {"Ba": "4 C at 3.13 Å and 4 Mn at 3.33 Å [1 more C at 3.77 Å]", "Mn": "4 C at 2.01 Å, 4 Mn at 2.50 Å and 4 Ba at 3.33 Å [MnC₄ tetrahedron, angles 103 to 124°]", "C": "4 Mn at 2.01 Å and 4 Ba at 3.13 Å [CMn₄Ba₄ square antiprism]"}, "shortest_distances_of_other_pairs_Å": {"Ba–Ba": 3.54}, "lowest_mixture_of_other_formulas": [{"formula": "Ba2C3", "space_group": "C2/m", "share_of_atoms": 0.417, "formation_energy_eV_per_atom": -0.144, "structure_is_from": "our own calculations"}, {"formula": "Mn4C", "space_group": "Pm-3m", "share_of_atoms": 0.417, "formation_energy_eV_per_atom": -0.086, "structure_is_from": "our own calculations"}, {"formula": "Ba", "share_of_atoms": 0.167}], "energy_above_that_mixture_meV_per_atom": 50}, "notes_on_the_results": {"notes": ["DFT reaches this structure both by itself and after a learned potential has taken the relaxation's first steps. No distortion of lower symmetry was looked for, except any that an order of spins or orbitals brings, so the crystal may be unstable against one.", "Through its 4 C, Ba shares edges with 4 Ba and 4 Mn, and corners with 4 Ba (Ba–C–Ba 106°) and 8 Mn. Through its 4 C, Mn shares edges with 4 Ba and 4 Mn, and corners with 8 Ba and 4 Mn (Mn–C–Mn 124°).", "The strongest bonds, judged by their lengths, form layers, and the shortest contact between those is Ba–Ba at 4.81 Å.", "The formation energy is relative to bcc Ba, antiferromagnetic δ-Mn (lower in r²SCAN+rVV10 than its usual form) and graphite."]}, "run_times": {"relaxation_and_ground_state": ["The learned potential PET-OMat, first guess at the structure, which DFT may not use (6 atoms): 9 s on 4 vCPUs (AMD EPYC).", "r²SCAN+rVV10 single point, 14 runs: from 6 s (6 atoms, 256 k-points, light settings) to 18 s (6 atoms, 256 k-points, spin-polarised, light settings) on 4 vCPUs (AMD EPYC), summing to 2.7 min.", "r²SCAN+rVV10 single point, 11 runs (spin-polarised, light settings): from 6 s (12 atoms, 128 k-points) to 18 s (24 atoms, 64 k-points) on 16 vCPUs (AMD EPYC), summing to 2.3 min.", "r²SCAN+rVV10 relaxation, 9 runs (spin-polarised): from 7 s (6 atoms, 324 k-points, 2 steps) to 29 s (6 atoms, 726 k-points, 5 steps) on 16 vCPUs (AMD EPYC), summing to 2.7 min.", "r²SCAN+rVV10 relaxation, 2 runs (6 atoms, spin-polarised): 12 s (128 k-points, 2 steps) and 17 s (100 k-points, 6 steps) on 4 vCPUs (AMD EPYC).", "r²SCAN+rVV10 single point with band energies (12 atoms, 392 k-points, bands at 120 k-points, spin-polarised): 29 s on 16 vCPUs (AMD EPYC).", "Together these used 1.7 vCPU-hours."]}}